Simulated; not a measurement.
{"formula": "BiOI", "space_group": "P4/nmm", "property": "the optical frequencies, with the atoms that move in each", "method": {"name": "lattice dynamics at Γ, starting from the crystal as relaxed in B3LYP", "program": "our DFT code", "run_in": "B3LYP", "as_run": ["Our DFT code calculated the vibrations at Γ by perturbation theory in B3LYP, for the relaxed crystal. The force constants come from a coarser k-mesh than usual, and are corrected by the change that r²SCAN shows between the two."], "in_general": "The harmonic frequencies at the zone centre of the primitive cell are calculated in the ground state's own method and magnetic order, for a metal or an insulator. They leave out the longitudinal shift, anharmonicity and the rest of the zone, so they can't show that a crystal is stable. Against 15 or more crystals' measurements, r²SCAN's and HSE06's highest frequency was typically 2 or 3% off, more if soft. Our DFT code gives the force constants, or VASP the forces on displaced atoms, from which our own scripts take them. The scripts impose the crystal's symmetry and the acoustic sum rule, and find the modes."}, "notes": ["Our DFT code calculated the vibrations at Γ by perturbation theory in B3LYP, for the relaxed crystal. The force constants come from a coarser k-mesh than usual, and are corrected by the change that r²SCAN shows between the two."], "caution": "Some of these results are doubtful; see the notes after them.", "values": {"lowest_optical_vibration_at_Γ_in_cm⁻¹": -8, "highest_vibration_at_Γ_without_the_longitudinal_shift_in_cm⁻¹": 474}, "structure": {"origin_choice": 2, "cell": {"a": 4.047, "c": 14.276}, "sites": [["Bi", "2c", 0.25, 0.25, 0.0856], ["O", "2a", 0.75, 0.25, 0], ["I", "2c", 0.25, 0.25, 0.7799]], "relaxed_in": "B3LYP", "starting_structure": "a measured one from the Crystallography Open Database"}, "notes_on_the_results": {"notes": ["Optical vibrations at Γ in cm⁻¹, each with the element that has the largest share of its kinetic energy: 8i (×2, 60% I), 21 (×2, 60% I), 58 (×2, 60% Bi), 77 (94% I), 101 (64% I), 151 (94% Bi), 211 (×2, 95% O), 346 (100% O), 382 (×2, 100% O), 474 (94% O). In a polar crystal these are the transverse frequencies.", "The lowest frequency is too near zero to tell whether the crystal would distort, since for such a vibration a real one under 40 cm⁻¹ can't be told from an imaginary one.", "With an imaginary vibration, no element's frequency in step with its copies is given, nor the root mean square of all."], "on_the_method": {"caveats": ["The lowest frequency is too near zero to tell whether the crystal would distort, since for such a vibration a real one under 40 cm⁻¹ can't be told from an imaginary one.", "Its layers, chains or molecules are all but unbound in this functional, so its volume probably depends on where the relaxation stopped."]}}, "run_times": {"this_calculation": ["Our DFT code, B3LYP DFPT Γ-point phonons with their ground state (6 atoms, 50 k-points): 3.7 min on 32 vCPUs (Intel Xeon).", "Our DFT code, r²SCAN DFPT Γ-point phonons with their ground state (6 atoms, 50 k-points): 28 s on 4 vCPUs (AMD EPYC).", "Our DFT code, r²SCAN DFPT Γ-point phonons with their ground state (6 atoms, 64 k-points): 13 s on 16 vCPUs (AMD EPYC).", "Together these used 2.0 vCPU-hours."]}}